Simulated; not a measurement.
{"formula": "Ba2ZnBiP", "space_group": "P2_1/m", "property": "refractive index and optical absorption", "method": {"name": "r²SCAN with spin–orbit coupling, by independent particles, with the shift that would give HSE06's gap without the coupling, and without excitons, local fields or phonons", "program": "dft", "known_error": "In our tests it missed 15 measured gaps of compounds of Tl, Pb or Bi by 0.4 eV on average, mostly too low, and eight refractive indices were 4% too high."}, "notes": ["Each transition is smeared by 0.1 eV, which limits how well an onset is placed.", "The remaining notes are on the crystal's structure and ground state.", "Without spin–orbit coupling, the gap in r²SCAN+rVV10 of a compound of Pb, Bi or Po can be far wider than the real one, as it is in PbTe and Bi₂Te₃.", "With spin–orbit coupling a gap in r²SCAN+rVV10 is usually too narrow, so it needn't be nearer the real one than the gap without."], "structure": {"cell": {"a": 7.794, "b": 4.65, "c": 9.96, "beta": 106.88}, "sites": [["Ba", "2e", 0.1984, 0.25, 0.3939], ["Ba", "2e", 0.2322, 0.25, 0.9691], ["Zn", "2e", 0.5236, 0.25, 0.7413], ["Bi", "2e", 0.6783, 0.25, 0.3029], ["P", "2e", 0.8261, 0.25, 0.8261]], "relaxed_in": "r²SCAN+rVV10", "starting_structure": "a calculated one from the Alexandria database"}, "values": {"refractive_index_at_long_wavelengths": 3.26, "electronic_permittivity": 10.7, "refractive_index_at_589_nm": 3.18, "refractive_index_at_589_nm_by_polarisation": {"along b": 2.92, "at 4° from c": 3.25, "nearly perpendicular to the bc plane": 3.61}, "birefringence_at_long_wavelengths": 0.873, "birefringence_at_589_nm": 0.681, "abbe_number": null, "onset_of_direct_absorption_at_1_per_μm_eV": 0.96, "onset_above_band_gap_eV": 0.29, "onset_of_direct_absorption_at_10_per_μm_eV": 1.44, "direct_absorption_at_589_nm_per_μm": 33, "efficiency_of_an_ideal_solar_cell_0.5_μm_thick_by_direct_absorption_percent": 17.6}, "ground_state": {"method": "r²SCAN+rVV10", "program": "dft", "energy_above_hull_meV_per_atom": 5, "magnetic_order": "none"}, "notes_on_the_results": {"notes": ["Every transition is moved up by 0.24 eV, which without the coupling would make the least direct gap 0.82 eV, as in HSE06. The coupling narrows r²SCAN's least direct gap by 0.12 eV, to 0.46 eV, which the shift makes 0.71 eV. It narrows r²SCAN's band gap by 0.15 eV, and the same change turns the 0.82 eV in HSE06 into 0.67 eV.", "Some polarisation reaches 1 per μm at 0.90 eV, and at 1.38 eV all of them do, a spread of 0.48 eV. The first polarisation lies along b and the last at 8° from c, 90° apart.", "Up to 8 eV, the mean ε₂, smoothed, has a peak of 10 at 1.9 eV.", "Light of 589 nm lies above the direct gap, so the index there is the real part of a complex one, which we haven't tested and which can change fast with the wavelength. The mean index doesn't rise from 656 nm to 486, where it is 3.55 and 2.99, so it has no Abbe number.", "Sunlight (AM1.5G) offers 61.1 mA/cm² above the band gap of 0.67 eV, of which a film 500 nm thick on a mirror, with no reflection at its front, absorbs 48.7. With only the radiative loss of a perfect absorber with that gap, a film's efficiency would be 17.6%.", "Without the coupling, by the same functional and shift, absorption would reach 1 per μm at 1.22 eV, which is 0.40 eV above its band gap of 0.82 eV; the spread between polarisations would be 0.55 eV; at 589 nm the absorption would be 35 per μm and the index 3.58; a film's efficiency would be 20.5%."]}, "run_times": {"this_property": ["r²SCAN single point, 2 runs (10 atoms): 10 s (32 k-points) and 20 s (120 k-points) on 4 vCPUs (AMD EPYC).", "r²SCAN single point with band energies (10 atoms, 72 k-points, bands at 119 k-points): 12 s on 16 vCPUs (AMD EPYC).", "r²SCAN single point with band energies, 2 runs (10 atoms, 72 k-points): 17 s (bands at 15 k-points) and 22 s (bands at 20 k-points) on 4 vCPUs (AMD EPYC).", "HSE06 single point with band energies (10 atoms, 50 k-points, bands at 7 k-points): 38 s on 16 vCPUs (AMD EPYC).", "r²SCAN+SOC single point with band energies (10 atoms, 50 k-points, with a search for the band edges over many further k-points): 21 s on 16 vCPUs (AMD EPYC).", "r²SCAN+SOC ground state and band symmetries (10 atoms, 96 k-points): 66 s on 16 vCPUs (AMD EPYC).", "r²SCAN+SOC single point with independent-particle optics (10 atoms, 120 k-points, 960-point k-mesh for the optics, 160 empty bands): 24 min on 32 vCPUs (AMD EPYC).", "r²SCAN single point with independent-particle optics (10 atoms, 120 k-points, 960-point k-mesh for the optics, 80 empty bands): 2.6 min on 16 vCPUs (AMD EPYC).", "r²SCAN single point with independent-particle optics (10 atoms, 96 k-points, 80 empty bands): 39 min on 4 vCPUs (AMD EPYC).", "Together these used 17 vCPU-hours."]}}